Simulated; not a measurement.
{"formula": "Ga3AlP4", "space_group": "P-43m", "property": "a dopant's or impurity's charge states, levels and formation energy", "of": {"defect": "Gd on Ga's site"}, "series": ["Guests on Ga's site in Ga3AlP4 (P-43m)", "Gd on Ga's site in different crystals"], "results": {"r²SCAN": {"method": {"name": "r²SCAN supercell at one k-point, searched from several starting structures in PBEsol, corrected for its size, and set against HSE06's band edges, with the energies of the states that are stable or nearly so from a larger supercell of 96 atoms, with the 4f electrons of Gd held in the core, as many as Gd³⁺ has", "program": "VASP 6.6.1 for the supercells and the alignment of the band edges, and our DFT code for the host's permittivities, gap in HSE06 and competing phases, with our own scripts for the search, the relaxations and the size correction", "known_error": "As it's run here, against 16 measured levels of s and p elements on a site (12 in Si or Ge), this method was 0.09 eV off on average, or 7% of the gap (34% at worst), where guessing mid-gap is 31% off. That passed our mark. It gave no value for 2 more. The tests of the method as it's run here weren't blind: the calculation, and our rules for which values count, were refined after results on those cases had been seen, though nothing was fitted to them. Any level at which the 4f shell of Gd gains or loses an electron is missing, and so is any charge that needs one. Formation energies were checked only for 8 interstitial 3d metals in Si, and were 0.43 eV (16%) from measured ones on average, and mostly too low.", "formation_energies": "They are VASP's, all raised by 0.06 eV, which is our DFT code's difference from it on single points at a charge of 0, each with its own elements. That is because VASP's PAW files here are lighter."}, "values": {"host_band_gap_in_HSE06_eV": 2.29, "stable_charges": [0], "transition_levels": [], "formation_energy_with_fermi_level_at_valence_band_top_eV": {"+1": 3.03, "0": 2.56, "-1": 5.11, "-2": 7.9}, "formation_energy_with_fermi_level_in_mid_gap_eV": 2.56, "growth_for_these_energies": {"favours_the_defect": "most", "chemical_potentials_from_elements_at_0_K_eV": {"Gd": -3.63, "Ga": -0.99}, "in_equilibrium_with": ["solid GaP from the Materials Project", "solid GdP from the Materials Project"]}}, "bader_charges": {"method": "Bader's partition of r²SCAN's density in our DFT code, on VASP's structures and spins, in units of e. They are usually much smaller than formal charges.", "by_the_cell's_charge": {"0": {"guest": 1.72, "atom_that_it_replaces": 0.92, "nearest_neighbours": [{"element": "P", "count": 4, "mean_charge": -1.45, "in_the_perfect_crystal": -1.24}]}}}, "second_code": {"method": "Our DFT code repeated the stable states in r²SCAN as single points on VASP's structures and spins, with its own PAW files and its own energies of the elements. It then searched each for a lower electronic state, with the spin free and the atoms held. The structures, the band edges, any change in a larger supercell and any hydrogen-like estimate are taken from the first calculation, so those aren't checked.", "formation_energy_from_the_elements_in_mid_gap": {"VASP_eV": -0.14, "dft_eV": -0.08, "difference_as_percent": 43.9}, "search_by_charge": {"0": "It found no state more than 0.05 eV lower."}}}, "HSE06": {"method": {"name": "HSE06 supercell at one k-point, with the atoms relaxed from where r²SCAN left them after a search in PBEsol, and corrected for its size, with r²SCAN's changes of energy in a larger supercell of 96 atoms, with the 4f electrons of Gd held in the core, as many as Gd³⁺ has", "program": "Our DFT code, after the semilocal runs in VASP 6.6.1, with our own scripts for the search, the relaxations and the size correction", "known_error": "As it's run here, against 18 measured levels of s and p elements on a site (13 in Si or Ge), this method was 0.08 eV off on average, or 9% of the gap (36% at worst), and mostly too high, where guessing mid-gap is 32% off. That passed our mark. The tests of the method as it's run here weren't blind: the calculation, and our rules for which values count, were refined after results on those cases had been seen, though nothing was fitted to them. Any level at which the 4f shell of Gd gains or loses an electron is missing, and so is any charge that needs one."}, "values": {"host_band_gap_eV": 2.29, "stable_charges": [0], "transition_levels": []}}, "DD-RSH-CAM": {"method": {"name": "DD-RSH-CAM supercell at one k-point, with the atoms relaxed from where r²SCAN left them after a search in PBEsol, and corrected for its size, with r²SCAN's changes of energy in a larger supercell of 96 atoms, with the 4f electrons of Gd held in the core, as many as Gd³⁺ has", "program": "Our DFT code, after the semilocal runs in VASP 6.6.1, with our own scripts for the search, the relaxations and the size correction", "known_error": "As it's run here, against 16 measured levels of s and p elements on a site (13 in Si or Ge), this method was 0.10 eV off on average, or 10% of the gap (42% at worst), and mostly too high, where guessing mid-gap is 31% off. That passed our mark. It gave no value for 2 more. The tests of the method as it's run here weren't blind: the calculation, and our rules for which values count, were refined after results on those cases had been seen, though nothing was fitted to them. Any level at which the 4f shell of Gd gains or loses an electron is missing, and so is any charge that needs one."}, "values": {"host_band_gap_eV": 2.38, "stable_charges": [0], "transition_levels": []}}}, "agreement": "The functionals r²SCAN, HSE06 and DD-RSH-CAM agree that this defect stays neutral, with no donor or acceptor level. These results aren't independent: the hybrids start from r²SCAN's structures and spins, or from each other's, and try no other charge, and r²SCAN takes HSE06's band edges.", "formation_energy_from_the_elements_in_mid_gap": {"about": "The guest comes from its element at 0 K, and any atom that it replaces returns to its own, so no compound limits their chemical potentials. The Fermi level is in the middle of HSE06's gap, and each method has its own lowest charge there. The elements have r²SCAN's structures and magnetic orders in each method, but for weak moments and moves worth under 0.05 eV, and any change that r²SCAN found in a larger supercell is added in each. Unless it's noted otherwise, the r²SCAN and rev-vdW-DF2 values are VASP's, shifted by our DFT code's difference from it on single points in r²SCAN. The HSE06 value comes from the same code and supercells as its levels, with no dispersion forces. The rev-vdW-DF2 value comes from single points in VASP on r²SCAN's structures and spins, at each charge within 0.5 eV of the lowest in r²SCAN. HSE06's and rev-vdW-DF2's formation energies haven't been checked against measurements. The 4f electrons of Gd are held in the core, in the metal too, which may move all these values alike by some tenths of an eV.", "r²SCAN": {"program": "VASP, shifted towards our DFT code", "charge": 0, "energy_eV": -0.08}, "HSE06": {"program": "our DFT code", "charge": 0, "energy_eV": -0.01, "by_charge_with_fermi_level_at_valence_band_top_eV": {"0": -0.01}}, "rev-vdW-DF2": {"program": "VASP, shifted towards our DFT code", "charge": 0, "energy_eV": 0.21}, "agreement": {"on_the_sign": "too near zero to tell", "spread_eV": 0.29}}, "explaining_quantities": {"about": "These are for the first supercell, and the charges that came out stable, except those whose energy is only an estimate. Each functional relaxes from the last one's structure, and stops once it's predicted to gain under 8 meV more (16 in r²SCAN, after its first step), so distances may be a few hundredths of an Å off its own minimum, or still the last one's. One k-point can split bonds that should be equal, by as much as 6% for a soft centre in a narrow gap, and so a splitting of that size doesn't show a real distortion. A guest's move off its site may be false too. Orbitals are Kohn–Sham ones at the supercell's one k-point, which misses the band edges, and count from that functional's own valence-band top with no correction for the cell's charge, so they aren't transition levels. The nearest atoms needn't all be bonded.", "host_band_edges_on_r²SCAN's_structure_with_the_mean_potentials_aligned": {"r²SCAN": {"valence_band_top_eV": 0.0, "conduction_band_bottom_eV": 1.89}, "HSE06": {"valence_band_top_eV": -0.26, "conduction_band_bottom_eV": 2.03}}, "host_static_permittivity_in_r²SCAN_principal_values": [10.9, 10.9, 10.9], "r²SCAN": {"moments_and_shares": "within VASP's atomic spheres", "nearest_atoms_of_the_replaced_atom_Å": {"P": [2.36, 2.36, 2.36, 2.36]}, "by_charge": {"0": {"nearest_atoms_Å": {"P": [2.66, 2.67, 2.67, 2.68]}, "guest_off_its_site_Å": 0.05, "largest_move_of_a_host_atom_Å": 0.33, "the_cell's_moment_μB": 0, "highest_filled_orbital": {"eV": -0.44, "percent_on_the_guest": 17}, "lowest_empty_orbital": {"eV": 2.07, "percent_on_the_guest": 18}}}}, "HSE06": {"moments_and_shares": "Hirshfeld's and Voronoi's, in our DFT code", "nearest_atoms_of_the_replaced_atom_Å": {"P": [2.36, 2.36, 2.36, 2.36]}, "by_charge": {"0": {"nearest_atoms_Å": {"P": [2.64, 2.65, 2.65, 2.65]}, "guest_off_its_site_Å": 0.05, "largest_move_of_a_host_atom_Å": 0.31, "the_cell's_moment_μB": 0, "highest_filled_orbital": {"eV": -0.51, "percent_on_the_guest": 6}, "lowest_empty_orbital": {"eV": 2.49, "percent_on_the_guest": 7}}}}, "DD-RSH-CAM": {"moments_and_shares": "Hirshfeld's and Voronoi's, in our DFT code", "nearest_atoms_of_the_replaced_atom_Å": {"P": [2.37, 2.37, 2.37, 2.37]}, "by_charge": {"0": {"nearest_atoms_Å": {"P": [2.64, 2.64, 2.65, 2.65]}, "guest_off_its_site_Å": 0.05, "largest_move_of_a_host_atom_Å": 0.3, "the_cell's_moment_μB": 0, "highest_filled_orbital": {"eV": -0.49, "percent_on_the_guest": 7}, "lowest_empty_orbital": {"eV": 2.62, "percent_on_the_guest": 6}}}}}, "structure": {"host": {"relaxed_in": "r²SCAN", "relaxed_by": "our DFT code", "cell": {"a": 5.459}, "sites": [["Ga", "3c", 0, 0.5, 0.5], ["Al", "1a", 0, 0, 0], ["P", "4e", 0.25, 0.25, 0.25]], "starting_structure": "an ordered model of a disordered alloy, made by putting other elements into a structure from the Materials Project or the Crystallography Open Database and relaxing it with the learned potential PET-OMat"}, "defect_in_r²SCAN": {"supercell_vectors_Å": [[-5.459, -5.459, 5.459], [-5.459, 5.459, 5.459], [-5.459, 0.0, -10.919]], "the_16_nearest_atoms_from_the_guest_by_charge_Å": {"0": [["P", -1.54, 1.5, -1.57], ["P", 1.56, 1.51, 1.55], ["P", -1.52, -1.6, 1.51], ["P", 1.52, -1.59, -1.53], ["Ga", -2.77, -0.06, 2.74], ["Ga", -2.78, 2.74, -0.02], ["Al", 0.02, 2.75, 2.77], ["Ga", 2.8, 2.74, -0.01], ["Al", 0.0, 2.75, -2.8], ["Ga", 2.78, -0.06, -2.77], ["Ga", 2.79, -0.05, 2.78], ["Ga", -2.77, -0.05, -2.81], ["Al", 0.01, -2.84, 2.77], ["Ga", -2.78, -2.84, -0.02], ["Al", 0.01, -2.83, -2.79], ["Ga", 2.79, -2.84, -0.01]]}}}, "notes": {"on all the methods": ["Charges from +2 to −2 were calculated, in a supercell of 48 atoms whose images lie 9.5 Å apart. There, at one mean-value k-point, away from Γ, VASP relaxed 31 defect structures with PBEsol, and then, with r²SCAN, the best at each charge that the defect held. A relaxation stops, often at its first step in the second functional, once it is predicted to gain under 4 meV more in the first or 8 meV in the second (16 after its first step), and that gain is counted. One that runs out of steps may have up to 50 meV left. The size correction (after Kumagai and Oba) uses a static permittivity of 10.9. Of the structures in PBEsol, 12 began from random distortions, at charges of +1, 0 and −1. Where PBEsol left other forms near the best there, the lowest few were relaxed in r²SCAN too. Last, one in PBEsol began from the best structure of a nearby charge. That stage found no clearly lower state that is counted.", "The 4f electrons of Gd are held in the core, so any band edge, level or trapping that they would bring is left out.", "An electron that might trap itself beside it wasn't sought.", "Only the nearest neighbours are listed, so longer bonds may be left out.", "Every value leaves out spin–orbit coupling, which in r²SCAN narrows the host's gap by 0.02 eV (1%).", "The host was relaxed with its symmetry kept. On a coarser k-mesh that both codes took, VASP's gap with the supercell's PAW files differs from our DFT code's in HSE06 by +0.000 eV (+0.0%), and in DD-RSH-CAM by +0.007 eV (+0.3%).", "DD-RSH-CAM's share of exact exchange comes from the electronic permittivity in r²SCAN, and wasn't made self-consistent. Fitted to the screening in the random-phase approximation on r²SCAN's bands, its inverse range is 1.25 Å⁻¹.", "The search can still miss a lower structure. In 91 settled defects of a random sample, twelve further random starting structures at each charge that they held lowered the least energy at some Fermi level by over 0.1 eV in 11, in r²SCAN's first supercell. The median of those falls was 0.4 eV (17% of the gap), and the largest 1.9 eV. Counting unstable charges too, 27 of 424 states fell by over 0.1 eV. This record's values include no such further random structures.", "To scale any error here, 0.1 eV is 4.4% of this crystal's gap in HSE06. The tests and other runs of ours that the methods' notes cite mostly used earlier builds of the programs."], "on r²SCAN": ["Aligned by the mean electrostatic potential, HSE06's valence-band top lies 0.26 eV below r²SCAN's, and its conduction-band bottom 0.14 eV above r²SCAN's, whose gap is 1.89 eV with the supercell's settings. Unless it is said below, a deep level stays put while those edges move, so its depth changes by that edge's shift.", "With r²SCAN, VASP also relaxed the states that are stable or nearly so in a larger supercell, of 96 atoms whose images lie 13.4 Å apart, and corrected them likewise. That changed their energies by +0.06 eV at 0 and +0.07 eV at −1. The results include those changes, while the structures are the first cell's. Any other charge takes the change of the nearest one that was repeated. Counting from the valence-band top, the first cell alone gave no level in the gap.", "The defect is neutral at every Fermi level, with no level in the gap. No positive state was found to be stable in the gap (though the crossing (+1/0) lies only 0.47 eV inside the valence band). No negative state was found to be stable in the gap (though the crossing (0/−1) lies only 0.27 eV inside the conduction band).", "At a charge of 0, it has 4 P at 2.67 Å, where Ga had 4 P at 2.36 Å.", "These energies put the crystal 3 meV per atom above its competing phases of other formulas, which is within the functional's error, so it is taken as level with them, which narrows the chemical potentials' range or fixes them.", "With the Fermi level at the valence-band top, the formation energy is 3.88 eV at a charge of +2. By these runs that charge is never stable, and in a larger cell the defect may not keep it.", "The supercell's shape and volume were held, and the strain around this Gd reaches its images, so the formation energies may be too high or too low.", "At a charge of +1, −1 and −2, where it isn't stable, the last carriers may be the band's own, which only so small a cell holds near the defect.", "The chemical potentials rest on energies at 0 K in r²SCAN, by our DFT code, of the elements, the host and any competing phases, each relaxed within its symmetry and searched for lower magnetic states in small cells. Those phases were picked from lists of known and predicted crystals by earlier calculations and learned potentials' estimates, so one may have been missed. Unmeasured cells that seem to be only the host with a little of the guest weren't counted.", "The formation energy depends only on the difference between the two chemical potentials, and other pairs may give the same.", "In our DFT code's runs too the 4f electrons of Gd were held in the core, which can put a potential that is counted from the metal some tenths of an eV off."], "on HSE06": ["Our DFT code then relaxed the perfect cell and five of the defect's structures in HSE06, on the same lattice. The perfect cell's atoms hardly moved. The valence-band top and the gap of 2.29 eV are HSE06's by our DFT code for the crystal's own cell, whose atoms were relaxed likewise, but on a k-mesh and with its symmetry kept. That hardly changed the gap.", "At each structure's end our DFT code searched for a lower electronic state, with the net spin free. The atoms were held in that search, so it can miss a state that is lower only once they have moved. For the states that count it found none more than 0.03 eV lower.", "With r²SCAN, VASP also relaxed the states that are stable or nearly so in a larger supercell, of 96 atoms whose images lie 13.4 Å apart, and corrected them likewise. That changed their energies by +0.06 eV at 0 and +0.07 eV at −1. HSE06 wasn't run in that cell, and its energies at those charges are given the same changes. Any other charge takes the change of the nearest one that was repeated.", "The defect is neutral at every Fermi level, with no level found in the gap. No positive state was found to be stable in the gap (though the crossing (+1/0) lies only 0.36 eV inside the valence band). No negative state was found to be stable in the gap (though the crossing (0/−1) lies only 0.20 eV inside the conduction band).", "Counting from the valence-band top, the study from r²SCAN's energies, in the same gap, has no level in the gap.", "At a charge of 0, it has 4 P at 2.65 Å, where Ga had 4 P at 2.36 Å.", "The defect's own relaxation in HSE06 gained 0.01 eV at +2, 0.02 eV at +1, 0.00 eV at 0, 0.00 eV at −1 and 0.00 eV at −2."], "on DD-RSH-CAM": ["Our DFT code then relaxed the perfect cell and five of the defect's structures in DD-RSH-CAM, on the same lattice. The perfect cell's atoms moved by up to 0.01 Å, which gained 0.01 eV, and the defect's structures were given the same moves beforehand. The valence-band top and the gap of 2.38 eV are DD-RSH-CAM's by our DFT code for the crystal's own cell, whose atoms were relaxed likewise, but on a k-mesh and with its symmetry kept. That widened the gap by 0.01 eV. DD-RSH-CAM's share of exact exchange falls from 100% at short range to 11% at long range, which is the inverse of the crystal's electronic permittivity, and is half way between at 0.4 Å.", "At each structure's end our DFT code searched for a lower electronic state, with the net spin free. The atoms were held in that search, so it can miss a state that is lower only once they have moved. For the states that count it found none more than 0.03 eV lower.", "With r²SCAN, VASP also relaxed the states that are stable or nearly so in a larger supercell, of 96 atoms whose images lie 13.4 Å apart, and corrected them likewise. That changed their energies by +0.06 eV at 0 and +0.07 eV at −1. DD-RSH-CAM wasn't run in that cell, and its energies at those charges are given the same changes. Any other charge takes the change of the nearest one that was repeated.", "The defect is neutral at every Fermi level, with no level found in the gap. No positive state was found to be stable in the gap (though the crossing (+1/0) lies only 0.23 eV inside the valence band). No negative state was found to be stable in the gap (though the crossing (0/−1) lies only 0.15 eV inside the conduction band).", "Counting from the valence-band top, the study from r²SCAN's energies, in HSE06's gap of 2.3 eV, has no level in the gap.", "At a charge of 0, it has 4 P at 2.64 Å, where Ga had 4 P at 2.37 Å.", "The defect's own relaxation in DD-RSH-CAM gained 0.02 eV at +2, 0.02 eV at +1, 0.01 eV at 0, 0.01 eV at −1 and 0.01 eV at −2."]}, "run_times": ["HSE06 single point, with a search for lower states, in our DFT code (48 atoms): 141 s on 8 vCPUs (Intel Xeon).", "HSE06 relaxation, with a search for lower states, in our DFT code, 6 runs (48 atoms): 69 to 1,048 s each on 8 vCPUs (Intel Xeon).", "HSE06 band edges of the host in our DFT code, 2 runs (8 atoms): 10 s each on 16 vCPUs (AMD EPYC).", "HSE06 relaxation of the host's own cell in our DFT code (8 atoms): 9 s on 8 vCPUs (AMD EPYC).", "DD-RSH-CAM single point, with a search for lower states, in our DFT code (48 atoms): 514 s on 8 vCPUs (Intel Xeon).", "DD-RSH-CAM relaxation, with a search for lower states, in our DFT code, 6 runs (48 atoms): 118 to 1,653 s each on 8 vCPUs (AMD EPYC, Intel Xeon).", "DD-RSH-CAM band edges of the host in our DFT code, 2 runs (8 atoms): 17 to 19 s each on 16 vCPUs (Intel Xeon).", "DD-RSH-CAM relaxation of the host's own cell in our DFT code (8 atoms): 35 s on 8 vCPUs (Intel Xeon).", "HSE06 single point of a reference in our DFT code, 2 runs (2 to 4 atoms): 19 to 39 s each on 8 vCPUs (AMD EPYC).", "r²SCAN single point, with a search for lower states, in our DFT code, 2 runs (48 atoms): 33 to 35 s each on 8 vCPUs (AMD EPYC).", "r²SCAN single point of a reference in our DFT code, 2 runs (2 to 4 atoms): 4 s each on 8 vCPUs (AMD EPYC)."]}